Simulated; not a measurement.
{"formula": "KCo2PdBr8", "space_group": "P-1", "property": "magnetic ground state among collinear orders", "method": {"name": "r²SCAN+U+rVV10 (U = 2.3 eV on Co)", "program": "dft", "known_error": "On oxides and halides with a U in our tests, it told rightly whether a magnet has a net moment or is an antiferromagnet in 158 of 184, missed measured ordered moments by 0.3 μB on average, and gave an order to 10 of 11 that really have none. Its competing phases and elements may have used any of our builds. Put on one zero, their energies agreed within 0.13 meV per atom in nine of ten, but about one magnetic run in fifty ended in another state."}, "notes": ["The moments are spins alone, and a site's is that within a sphere whose radius is about 0.4 of its atom's shortest bond.", "A label such as Br3 counts that element's sites, in the structure's order."], "caution": "Some of these results are doubtful; see the notes after them.", "structure": {"cell": {"a": 6.384, "b": 6.426, "c": 9.936, "alpha": 72.44, "beta": 74.82, "gamma": 62.12}, "sites": [["K", "1a", 0, 0, 0], ["Co", "2i", 0.2455, 0.2285, 0.2698], ["Pd", "1h", 0.5, 0.5, 0.5], ["Br", "2i", 0.1366, 0.7873, 0.6676], ["Br", "2i", 0.2183, 0.5739, 0.3401], ["Br", "2i", 0.3287, 0.3176, 0.0203], ["Br", "2i", 0.4198, 0.151, 0.653]], "relaxed_in": "r²SCAN+U+rVV10 (U = 2.3 eV on Co)", "starting_structure": "a calculated one from the Alexandria database"}, "values": {"magnetic_order": "ferrimagnetic", "kind_of_order_is_decided_in_this_method": false, "net_moment_μB_per_formula_unit": 5.0, "magnetisation_T": 0.17, "site_moments_μB": {"Co": 2.54, "Pd": -0.47, "Br3": 0.06, "Br1": -0.07}, "list_of_orders": [{"order": "the ground state's order (spins opposed in all of the Co–Pd pairs at 4.30 Å and none of the Co–Co pairs at 6.30 Å)", "energy_meV_per_magnetic_atom": -24}, {"order": "spins opposed in all of the Co–Pd pairs at 4.30 Å and all of the Co–Co pairs at 6.30 Å", "energy_meV_per_magnetic_atom": -24}, {"order": "spins opposed in half of the Co–Pd pairs at 4.30 Å and none of the Co–Co pairs at 6.30 Å (0.6 μB on Pd)", "energy_meV_per_magnetic_atom": -12.3}, {"order": "parallel spins (0.6 μB on Pd)", "energy_meV_per_magnetic_atom": 0}]}, "ground_state": {"method": "r²SCAN+U+rVV10", "program": "dft", "energy_above_hull_meV_per_atom": 99}, "notes_on_the_results": {"notes": ["By their coarse meshes of k-points, the list's energies can be several meV off.", "The crystal's relaxation began in space group R-3 with 12 atoms in the primitive cell, and didn't keep that symmetry.", "The magnetic order is undecided, since the states that were compared may fill their orbitals differently. The values are for the one that ends lowest. Spins are opposed in all of the Co–Pd pairs at 4.23 Å and in all at 4.26 Å.", "This is the lowest state found from 15 collinear starts. The list's distances and energies, per Co or Pd atom, are from rougher runs with fewer k-points, on the structure to which parallel spins first relaxed. With the two compared states relaxed and with the full k-points, this state lies 25 meV per Co or Pd atom below parallel spins. The list leaves out further states, from −12.1 up.", "The starting structure's symmetry leaves electrons in a partly filled degenerate level, which this order's lower symmetry splits. Parallel spins weren't found with it split alike, so the difference between the two isn't a coupling of spins alone.", "The electrons with a U may settle in several states, and this is the lowest that a search found in this cell.", "The crystal has moments on Pd, which has no U, and in our tests on such compounds the gap in r²SCAN+U+rVV10 was typically a third of HSE06's."]}}